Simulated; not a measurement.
{"formula": "ZrTi2Pd4As4", "space_group": "Pm", "property": "band gap", "method": {"name": "HSE06, without phonons or spin–orbit coupling", "program": "dft", "known_error": "In our tests HSE06 closed several narrow gaps, of up to 0.3 eV, and an optical one of 0.75 eV. A zero can also be false where the real crystal has a lower symmetry."}, "structure": {"cell": {"a": 6.523, "b": 3.852, "c": 7.579, "beta": 90.54}, "sites": [["Zr", "1a", 0, 0, 0], ["Ti", "1a", 0.4941, 0, 0.1353], ["Ti", "1b", 0.5738, 0.5, 0.5072], ["Pd", "1a", 0.4066, 0, 0.7565], ["Pd", "1a", 0.8935, 0, 0.3797], ["Pd", "1b", 0.1875, 0.5, 0.2633], ["Pd", "1b", 0.677, 0.5, 0.8801], ["As", "1a", 0.3067, 0, 0.4421], ["As", "1a", 0.8062, 0, 0.6903], ["As", "1b", 0.2823, 0.5, 0.9422], ["As", "1b", 0.7684, 0.5, 0.1998]], "relaxed_in": "r²SCAN", "starting_structure": "a calculated one from the Open Quantum Materials Database"}, "values": {"band_gap_eV": 0.0}, "ground_state": {"method": "r²SCAN", "program": "dft", "energy_above_hull_meV_per_atom": 14, "band_gap_eV": 0.0, "magnetic_order": "none"}, "notes_on_the_results": {"notes": ["The valence and conduction bands overlap, by at least 0.49 eV."]}, "run_times": {"this_property": ["HSE06 single point with band energies (11 atoms, 72 k-points, bands at 12 k-points): 1.7 min on 16 vCPUs (Intel Xeon)."]}}